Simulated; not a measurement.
{"material": "amorphous Sr₀.₅Ti₀.₅O₀.₉₁N₀.₃₉ on GaN", "family": "amorphous insulators on GaN and silicon carbide", "design": {"channel": "GaN", "host": "Ti", "guest": "Sr", "share": 0.5, "nitrogen": 0.3}, "what": "one cell of amorphous Sr₀.₅Ti₀.₅O₀.₉₁N₀.₃₉", "formula": "Sr23Ti23N18O42", "method": "Quenched from the melt with the learned potential PET-MAD, which also gave the vibrations, and relaxed with its cell in r²SCAN (our DFT code). The gap with vibrations is from one snapshot, so its difference from the gap at rest is noisy. A gap is at Γ. It passes over one filled level for every 20 anions, and up to as many empty ones that are spread over fewer than ten atoms. The optical permittivity is from r²SCAN in VASP.", "check_against_measurements": {"summary": "Barriers for holes were compared with 18 photoemission values from three groups, mostly of simple oxides on GaN. A change of insulator within one group's values was 0.63 eV off, against 1.03 eV for predicting no change, but among the metal oxides alone it was hardly better than predicting no change. Barriers for electrons failed the same check (1.6 eV off, no better than no change), and oxynitrides, the interface's own dipole and the other properties are unchecked.", "properties": {"barrier for holes": {"bar": "missed, with an error in a change of 0.63 eV, where 0.5 was allowed and predicting no change gives 1.03", "least_change_taken_as_resolved": "0.65 eV"}}, "failed": {"barrier for electrons": "an error in a change of 1.63 eV, against a bar of 0.50 and 1.60 for predicting no change"}}, "known_limit": "Against 12 measured cases on GaN and SiC, ten of this method's conduction edges were within about 0.8 eV, as often high as low. MgO's was about 3 eV too low, and that of an oxide of Al and Ti 1.5 eV too high. So a change in the barrier for electrons between insulators was no better than predicting none.", "caveats": ["By our own rule, a cell is partly crystallised if its cations' strongest Bragg peak is over half a perfect crystal's. Glassy ones have 0.15 to 0.4 of it, and some lie between.", "The hybrid's gaps of these glasses can miss those of real films by about 2 eV either way. Silica's is 9.9 eV against a measured 8.9 (Afanas'ev and Stesmans, 2000), and MgO's barriers on GaN are 2.3 eV for holes and 0.1 for electrons, against a measured 1.2 and 2.8 (Supardan and colleagues, 2019)."], "quench_ps": 14.4, "partly_crystallised": false, "density_g_cm3": 3.852, "optical_permittivity_zz": 4.103, "gap_ev": {"r2scan": 2.643, "hse06": 3.611, "dielectric_dependent_pbe0": 4.311, "dielectric_dependent_pbe0_with_vibrations": 4.155}, "cations": {"Sr": {"anions_around": 6.087, "median_bond_angstrom": 2.606}, "Ti": {"anions_around": 4.261, "median_bond_angstrom": 1.876}}, "largest_force_left_ev_angstrom": 0.05, "structure_from_learned_potential": {"lattice_angstrom": [[12.04, 0.0, 0.0], [0.0, 12.04, 0.0], [0.0, 0.0, 12.04]], "sites_fractional": [["O", 0.4597, 0.0843, 0.8044], ["Ti", 0.2229, 0.1002, 0.5105], ["Ti", 0.3662, 0.7676, 0.2395], ["O", 0.515, 0.7487, 0.5611], ["Sr", 0.6422, 0.0569, 0.8964], ["Sr", 0.6067, 0.2654, 0.1315], ["Sr", 0.5508, 0.2853, 0.7587], ["Sr", 0.8307, 0.4308, 0.2213], ["Sr", 0.1437, 0.349, 0.7848], ["Sr", 0.473, 0.9434, 0.65], ["O", 0.3383, 0.0085, 0.0559], ["O", 0.2348, 0.3415, 0.171], ["O", 0.9504, 0.334, 0.7745], ["Ti", 0.4479, 0.0346, 0.1623], ["O", 0.7195, 0.4445, 0.7735], ["O", 0.4375, 0.9052, 0.2439], ["O", 0.6102, 0.4606, 0.2537], ["Sr", 0.5674, 0.8761, 0.3966], ["O", 0.0135, 0.8125, 0.7196], ["O", 0.109, 0.7194, 0.5136], ["O", 0.3104, 0.2155, 0.4474], ["N", 0.8334, 0.9969, 0.1567], ["O", 0.6379, 0.8909, 0.7777], ["Sr", 0.8173, 0.3234, 0.6333], ["Ti", 0.3211, 0.1394, 0.7694], ["N", 0.5143, 0.073, 0.4742], ["O", 0.6736, 0.1673, 0.6372], ["O", 0.4638, 0.6786, 0.1697], ["N", 0.1862, 0.8341, 0.9336], ["N", 0.1009, 0.981, 0.1419], ["N", 0.8526, 0.7033, 0.5503], ["O", 0.6856, 0.0488, 0.3245], ["Ti", 0.2008, 0.6708, 0.0037], ["Ti", 0.2147, 0.906, 0.0625], ["Ti", 0.8139, 0.1068, 0.2819], ["Ti", 0.9652, 0.0372, 0.0777], ["O", 0.1682, 0.3919, 0.5853], ["N", 0.9544, 0.0304, 0.3531], ["O", 0.7063, 0.9518, 0.5236], ["Ti", 0.6983, 0.9198, 0.1377], ["O", 0.5841, 0.0306, 0.0924], ["Sr", 0.8128, 0.8852, 0.6707], ["Ti", 0.1254, 0.4265, 0.1127], ["O", 0.0271, 0.4312, 0.2255], ["N", 0.677, 0.2597, 0.9325], ["O", 0.8197, 0.1744, 0.4577], ["O", 0.2073, 0.5123, 0.4042], ["Ti", 0.1463, 0.5282, 0.5405], ["Sr", 0.2149, 0.7088, 0.752], ["O", 0.1955, 0.5627, 0.125], ["Ti", 0.4636, 0.5468, 0.8732], ["Sr", 0.0826, 0.6249, 0.2947], ["Sr", 0.8503, 0.8326, 0.3615], ["N", 0.2624, 0.057, 0.6489], ["O", 0.0686, 0.6332, 0.9401], ["Sr", 0.6409, 0.5957, 0.6625], ["Ti", 0.9529, 0.102, 0.4911], ["O", 0.9443, 0.0276, 0.6171], ["Sr", 0.082, 0.0082, 0.7689], ["N", 0.564, 0.6699, 0.8743], ["N", 0.4407, 0.1658, 0.2344], ["Ti", 0.6716, 0.0959, 0.5045], ["Ti", 0.2215, 0.8237, 0.4753], ["O", 0.9921, 0.5152, 0.4775], ["N", 0.3238, 0.6211, 0.9241], ["N", 0.7864, 0.4705, 0.0196], ["Ti", 0.8526, 0.5757, 0.4565], ["Sr", 0.8941, 0.2725, 0.955], ["O", 0.8081, 0.7172, 0.8117], ["O", 0.5315, 0.3135, 0.4361], ["Sr", 0.9573, 0.7992, 0.9284], ["O", 0.4845, 0.5444, 0.4638], ["O", 0.9967, 0.1779, 0.0964], ["Sr", 0.142, 0.3291, 0.3675], ["Sr", 0.3718, 0.3985, 0.5713], ["Ti", 0.399, 0.667, 0.5143], ["Sr", 0.439, 0.7943, 0.9863], ["Sr", 0.9126, 0.5264, 0.8456], ["Sr", 0.2002, 0.1777, 0.0596], ["N", 0.3262, 0.7383, 0.3902], ["O", 0.9479, 0.0072, 0.9288], ["N", 0.1985, 0.9718, 0.4182], ["Ti", 0.6767, 0.4169, 0.9259], ["Sr", 0.3912, 0.4874, 0.145], ["O", 0.3032, 0.82, 0.5972], ["N", 0.6991, 0.8334, 0.0109], ["Ti", 0.6779, 0.7731, 0.8682], ["N", 0.5224, 0.4536, 0.9831], ["N", 0.2535, 0.776, 0.1378], ["O", 0.685, 0.814, 0.2451], ["O", 0.0476, 0.8194, 0.3179], ["Sr", 0.6587, 0.6311, 0.1182], ["Ti", 0.5966, 0.4519, 0.4033], ["O", 0.0866, 0.1779, 0.5], ["O", 0.7844, 0.2373, 0.2185], ["O", 0.0901, 0.3666, 0.9815], ["Ti", 0.0843, 0.9581, 0.3018], ["O", 0.2926, 0.5907, 0.5993], ["O", 0.2004, 0.1503, 0.8616], ["Ti", 0.4535, 0.185, 0.3915], ["Ti", 0.9947, 0.7033, 0.6174], ["O", 0.8593, 0.625, 0.3144], ["O", 0.479, 0.4857, 0.7321], ["O", 0.0586, 0.5827, 0.6856], ["O", 0.3462, 0.2804, 0.7314], ["N", 0.7286, 0.4779, 0.4787]]}, "structure_after_r2scan": {"lattice_angstrom": [[11.871, -0.063, -0.159], [-0.063, 12.508, -0.321], [-0.159, -0.321, 11.743]], "sites_fractional": [["O", 0.4672, 0.0954, 0.8073], ["Ti", 0.2302, 0.0882, 0.4959], ["Ti", 0.3581, 0.7776, 0.2375], ["O", 0.5133, 0.7467, 0.5595], ["Sr", 0.6545, 0.0676, 0.9114], ["Sr", 0.5995, 0.2845, 0.1376], ["Sr", 0.5541, 0.2863, 0.7615], ["Sr", 0.833, 0.422, 0.2296], ["Sr", 0.1469, 0.3361, 0.7756], ["Sr", 0.4822, 0.9372, 0.6628], ["O", 0.3243, 0.0212, 0.0672], ["O", 0.2499, 0.3397, 0.181], ["O", 0.9523, 0.3512, 0.7709], ["Ti", 0.4482, 0.0225, 0.164], ["O", 0.7188, 0.4464, 0.7818], ["O", 0.4228, 0.9133, 0.2606], ["O", 0.6032, 0.4609, 0.2563], ["Sr", 0.5681, 0.8797, 0.4011], ["O", 0.0102, 0.8099, 0.7248], ["O", 0.0949, 0.7373, 0.5014], ["O", 0.3085, 0.2007, 0.4277], ["N", 0.8052, 0.0257, 0.1287], ["O", 0.6346, 0.8885, 0.8121], ["Sr", 0.8148, 0.3313, 0.6255], ["Ti", 0.3278, 0.1387, 0.7568], ["N", 0.5216, 0.0857, 0.48], ["O", 0.6861, 0.1754, 0.6526], ["O", 0.4675, 0.6961, 0.1803], ["N", 0.2029, 0.8716, 0.8969], ["N", 0.0704, 0.9589, 0.1065], ["N", 0.8412, 0.7117, 0.5495], ["O", 0.7084, 0.0289, 0.3511], ["Ti", 0.2088, 0.6536, 0.0209], ["Ti", 0.2105, 0.9112, 0.0425], ["Ti", 0.8092, 0.1047, 0.2765], ["Ti", 0.9448, 0.0389, 0.0481], ["O", 0.1615, 0.3961, 0.5797], ["N", 0.9579, 0.0402, 0.3284], ["O", 0.6827, 0.9534, 0.5641], ["Ti", 0.7052, 0.9038, 0.1324], ["O", 0.5648, 0.9632, 0.075], ["Sr", 0.8156, 0.893, 0.6981], ["Ti", 0.1403, 0.4197, 0.1224], ["O", 0.0309, 0.4162, 0.2249], ["N", 0.6804, 0.2689, 0.9427], ["O", 0.8332, 0.1687, 0.4795], ["O", 0.1935, 0.5096, 0.4005], ["Ti", 0.1405, 0.5287, 0.5413], ["Sr", 0.2136, 0.7082, 0.7608], ["O", 0.2028, 0.5582, 0.1384], ["Ti", 0.468, 0.5486, 0.8838], ["Sr", 0.0658, 0.6255, 0.2987], ["Sr", 0.8501, 0.8498, 0.3922], ["N", 0.2772, 0.0443, 0.6338], ["O", 0.0759, 0.6469, 0.942], ["Sr", 0.6398, 0.5967, 0.6721], ["Ti", 0.9621, 0.0911, 0.4839], ["O", 0.9485, 0.9832, 0.5747], ["Sr", 0.0965, 0.9923, 0.7567], ["N", 0.5662, 0.6705, 0.8829], ["N", 0.4743, 0.1531, 0.2322], ["Ti", 0.6781, 0.091, 0.5221], ["Ti", 0.217, 0.8274, 0.473], ["O", 0.9809, 0.5361, 0.4746], ["N", 0.3273, 0.6202, 0.9298], ["N", 0.8003, 0.4741, 0.0286], ["Ti", 0.8369, 0.5853, 0.4539], ["Sr", 0.9006, 0.2906, 0.9505], ["O", 0.8019, 0.7119, 0.8025], ["O", 0.5232, 0.3231, 0.4404], ["Sr", 0.9621, 0.8023, 0.9377], ["O", 0.4729, 0.5471, 0.4582], ["O", 0.9988, 0.17, 0.0659], ["Sr", 0.1452, 0.3202, 0.373], ["Sr", 0.3706, 0.4083, 0.5749], ["Ti", 0.3893, 0.6729, 0.513], ["Sr", 0.4396, 0.8018, 0.9771], ["Sr", 0.9132, 0.5347, 0.8434], ["Sr", 0.202, 0.1814, 0.0488], ["N", 0.3119, 0.7351, 0.3834], ["O", 0.9178, 0.9985, 0.8958], ["N", 0.192, 0.9617, 0.3988], ["Ti", 0.6823, 0.4207, 0.9366], ["Sr", 0.4073, 0.5036, 0.1681], ["O", 0.305, 0.8112, 0.5973], ["N", 0.7511, 0.8026, 0.0275], ["Ti", 0.6856, 0.7672, 0.8822], ["N", 0.529, 0.4624, 0.9949], ["N", 0.2523, 0.7824, 0.117], ["O", 0.6932, 0.8207, 0.2544], ["O", 0.0193, 0.8177, 0.2902], ["Sr", 0.6822, 0.6358, 0.1413], ["Ti", 0.5873, 0.4555, 0.4085], ["O", 0.0963, 0.1663, 0.5146], ["O", 0.7713, 0.2388, 0.2447], ["O", 0.1104, 0.3615, 0.9829], ["Ti", 0.0719, 0.9468, 0.2746], ["O", 0.2867, 0.5936, 0.5993], ["O", 0.2028, 0.1519, 0.8457], ["Ti", 0.4612, 0.1868, 0.3922], ["Ti", 0.9894, 0.7081, 0.6123], ["O", 0.8371, 0.6178, 0.3052], ["O", 0.4776, 0.4835, 0.7393], ["O", 0.0566, 0.5938, 0.6805], ["O", 0.3477, 0.2721, 0.7132], ["N", 0.7215, 0.4842, 0.4891]]}, "run_times": ["r²SCAN and HSE06 on the channel's crystal in our DFT code (4 atoms): 11 s on 16 vCPUs (Intel Xeon).", "melt, quench and vibrations of the glass with PET-MAD, 6 runs (106 atoms): 2,241 to 2,331 s each on 4 vCPUs (AMD EPYC).", "r²SCAN relaxation of the glass in our DFT code, 6 runs (106 atoms): 180 to 660 s each on 16 vCPUs (AMD EPYC, Intel Xeon).", "levels of the glass in our DFT code, once with HSE06 and twice with dielectric-dependent PBE0, 6 runs (106 atoms): 313 to 678 s each on 16 vCPUs (AMD EPYC, Intel Xeon).", "melt and quench of the insulator on the channel with PET-MAD, 10 runs (291 atoms): 719 to 1,641 s each on 16 vCPUs (AMD EPYC, Intel Xeon).", "r²SCAN relaxation of the stack in our DFT code, 10 runs (381 atoms): 580 to 1,296 s each on 16 vCPUs (AMD EPYC, Intel Xeon)."]}